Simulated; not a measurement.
{"formula": "GaN", "crystal": "GaN", "space_group": "P6_3mc", "property": "how much a point defect lowers the lattice thermal conductivity", "of": {"defect": "Sb on Ga's site", "site": "2b (0.3333, 0.6667, 0)", "charge": 1, "unpaired_electrons": 1, "guest's_distance_from_that_site_in_r²SCAN_Å": 0.01, "masses_amu": {"Sb": 121.8, "Ga": 69.7}, "1e20_per_cm3_as_percent_of_the_atoms": 0.11}, "series": ["Defects on Ga's site in GaN, at a charge of +1, as scatterers of heat", "Sb on Ga's site in GaN, at each charge, as a scatterer of heat", "Sb on Ga's site in different crystals, at a charge of +1, as a scatterer of heat"], "method": {"programs": "VASP 6.6.1 for the forces, phono3py 4.13 for three-phonon scattering and the Boltzmann equation, FourPhonon 1.3 for four-phonon scattering, and our own scripts for the sum over the three lowest branches, isotope scattering (by Tamura's formula), relaxations, force constants and T-matrix", "steps": ["The defect's spin and starting structure were taken from a separate search of ours in VASP, among several structures. By that search's energies in r²SCAN, set against HSE06's band edges, this is its stable charge for Fermi levels from 2.47 to 2.8 eV above the valence-band top, in a gap of 3.21 eV.", "It was relaxed in r²SCAN in supercells of 72 and 192 sites, and from r²SCAN's structure in HSE06 and in PBEsol in 72, each at that method's own lattice constants, in a uniform background charge, with its spin held. Since one k-point can distort a defect in the small supercell, r²SCAN relaxed it there with 3 symmetric ones, and the force that one alone then leaves was taken out of the other two methods' relaxations. Its distances and stretching constants are given for the large supercell in r²SCAN, and for the small one in the other two. ", "In each of those, force constants were calculated for the guest and its first neighbours, and for any far-moved or spin-bearing atoms and their neighbours, by moves of ±0.02 Å, with symmetry used for equivalent atoms. In r²SCAN's small supercell that was done for the nearest 18 atoms, out to about the second neighbours, and every method takes the outer ones' part from there. HSE06 and PBEsol take the change from the small supercell to the large one from r²SCAN. Further out, to about 9 Å, the change in the force constants comes from the defect's strain and the pure crystal's third-order constants.", "Each phonon's rate of scattering is the T-matrix's, which holds to all orders for one defect in an endless crystal (after Mingo and others, 2010). It's averaged over the defect's orientations, multiplied by the concentration, and added to the phonon's other rates. A rate that is given for a frequency is a weighted mean over the phonons within about 12% of it, each scaled to it as the fourth power (or within about 20% and as the square, for the pure crystal's). So near a sharp resonance it can be far from the rate at that very frequency. Mass and bonds interfere, so their separate parts don't add up to the whole. A resonance here is a frequency at which one scattering channel's phase shift rises through an odd multiple of π/2, where that channel scatters as strongly as it can. It may be sharp or very broad, and is counted only if the shift goes on by at least 0.1π before it falls back. The shifts are found with the crystal's spectrum smoothed over about 0.2% of its highest frequency, so a resonance that needs a sharper feature of that spectrum, such as a flat band's edge, isn't counted. In 200 tests on coarser grids of frequencies and wavevectors, 96% gave the same result within 3%. In the others the lowest resonance moved by up to 60%, or was found on only one grid.", "The pure crystal was relaxed in each method, at 0 K and with no thermal expansion. HSE06's was relaxed in r²SCAN with the hybrid's change in the forces and stress added, as found in a supercell of 72 atoms.", "Its harmonic force constants come from moving each atom by ±0.02 Å, in r²SCAN in a supercell of 192 atoms. HSE06's and PBEsol's are those, plus the method's own difference from r²SCAN in 72 atoms. Each supercell has one k-point, away from Γ, and a cutoff of 420 eV. The dipoles' long-range part has VASP's Born charges in PBEsol, and the electronic permittivity in r²SCAN from our DFT code. It's multiplied by 1.05 in HSE06 and 0.91 in PBEsol, as fitted to their distant force constants.", "Its third- and fourth-order constants were fitted to the forces in small, randomly shaken supercells, in r²SCAN and in PBEsol. HSE06 has no fit of its own. It takes r²SCAN's, with the third order multiplied by 0.99, the ratio of the two methods' cubic forces in one shaken supercell.", "The conductivity is the lattice's alone, with three-phonon, four-phonon and natural isotope scattering, and is a mean over directions unless one is named. Relaxation times were summed over a mesh of 10,935 wavevectors, except in the three lowest branches, which our own script summed over 6,000 distinct ones that crowd towards Γ. There the three- and four-phonon rates are interpolated, with the three-phonon ones near Γ calculated on meshes two and four times as fine. For longer waves than were calculated, both are taken to fall as the square of the frequency. What the full solution of the Boltzmann equation adds to the relaxation times' result was taken from a mesh of 2,025 wavevectors, and the tunnelling between branches was added."], "known_error": "This method missed our pass mark against measurements at 300 K. For 11 impurities that give few free carriers, r²SCAN's added thermal resistivity is typically off by a factor of 1.6, either way, where the mark was 1.5. The worst three are off by 2.5 to 3, and the conductivity itself typically by 22%. Of 21 pairs of their samples that differ clearly, 15 are in the right order. A twelfth impurity gave no result. It's much worse for dopants that give free carriers. For five in Si, 3C-SiC and GaN, the measured added resistivity is typically four times r²SCAN's, and can be far more, probably because the carriers' own scattering is left out. So these values aren't those of a crystal with that many free carriers. The change in the force constants is cut off beyond the nearest atoms, in every method alike. Against r²SCAN's own forces for a frozen sound wave, on ten dopants, that put the bonds' part of the scattering off by about 10% in the middle of the acoustic band, and by a typical factor of 1.5 (2.7 at worst) at the lowest frequencies tested, either way. Against published calculations of 12 defects, r²SCAN's added resistivity is within 40% for nine. For three shallow dopants it's about two to four times smaller than theirs, which we haven't explained."}, "results": {"r²SCAN": {"mean_conductivity_at_300_K_without_free_carriers_W_per_m_K": {"pure": 236, "1e17 per cm³": 232, "1e18 per cm³": 212, "1e19 per cm³": 157, "1e20 per cm³": 66.5, "1e21 per cm³": 14.6}, "defects_per_cm3_that_lower_it_by": {"a tenth": 9.8e+17, "half": 2.8e+19}, "with_1e20_defects_per_cm3": {"fall_at_300_K_percent": 72, "added_thermal_resistivity_at_300_K_m_K_per_kW": 11, "conductivity_at_300_K_with_part_of_the_scattering_W_per_m_K": {"the change of mass alone": 159, "the change of the bonds alone": 69.0}, "other_conductivities_W_per_m_K": {"across c, at 300 K": {"pure": 234, "with_defects": 65.4}, "along c, at 300 K": {"pure": 241, "with_defects": 68.5}, "at 200 K": {"pure": 388, "with_defects": 75.3}, "at 400 K": {"pure": 169, "with_defects": 58.7}, "at 600 K": {"pure": 106, "with_defects": 46.9}, "with boundaries that limit free paths to 20 nm, at 300 K": {"pure": 21.3, "with_defects": 16.3}, "with boundaries that limit free paths to 100 nm, at 300 K": {"pure": 61.5, "with_defects": 34.0}, "with boundaries that limit free paths to 1000 nm, at 300 K": {"pure": 147, "with_defects": 51.3}}, "below_which_half_of_the_heat_is_carried_by_relaxation_times_at_300_K": {"frequency_THz": {"pure": 3.5}, "free_path_nm": {"pure": 350}}, "mean_scattering_rates_of_phonons_at_300_K_per_ns": {"1 THz": {"by_the_defects": 15, "by_their_mass_alone": 0.027, "by_their_bonds_alone": 10, "in_the_pure_crystal": 1.3}, "1.5 THz": {"by_the_defects": 720, "by_their_mass_alone": 0.15, "by_their_bonds_alone": 340, "in_the_pure_crystal": 2.2}, "2 THz": {"by_the_defects": 100, "by_their_mass_alone": 0.58, "by_their_bonds_alone": 250, "in_the_pure_crystal": 3.9}, "3 THz": {"by_the_defects": 110, "by_their_mass_alone": 5.7, "by_their_bonds_alone": 80, "in_the_pure_crystal": 12}, "4 THz": {"by_the_defects": 54, "by_their_mass_alone": 45, "by_their_bonds_alone": 65, "in_the_pure_crystal": 30}, "6 THz": {"by_the_defects": 46, "by_their_mass_alone": 22, "by_their_bonds_alone": 41, "in_the_pure_crystal": 27}}}, "lowest_resonance": {"frequency_THz": 1.5}, "the_guest's_neighbours": [{"to": "3 N", "distance_Å": 2.09, "stretching_constant_eV_per_Å2": 10.7}, {"to": "1 N", "distance_Å": 2.12, "stretching_constant_eV_per_Å2": 7.7}], "Ga's_neighbours_in_the_pure_crystal": [{"to": "4 N", "distance_Å": 1.95, "stretching_constant_eV_per_Å2": 8.2}], "principal_stiffnesses_against_moving_that_atom_alone_eV_per_Å2": {"Sb": [21.1, 21.8, 21.8], "Ga in the pure crystal": [18.7, 19.2, 19.2]}}, "HSE06": {"no_result": "Relaxed in HSE06 with one k-point, an atom moved 0.12 Å from its place in r²SCAN. But with the effect of 3 symmetric k-points added, as found in r²SCAN, the structure that it reached lies only 0.007 eV below its unrelaxed start. So that move may well be false, and no values are given."}, "PBEsol": {"mean_conductivity_at_300_K_without_free_carriers_W_per_m_K": {"pure": 221, "1e17 per cm³": 219, "1e18 per cm³": 208, "1e19 per cm³": 162, "1e20 per cm³": 78.1, "1e21 per cm³": 21.7}, "defects_per_cm3_that_lower_it_by": {"a tenth": 2e+18, "half": 4.3e+19}, "with_1e20_defects_per_cm3": {"fall_at_300_K_percent": 65, "added_thermal_resistivity_at_300_K_m_K_per_kW": 8.3, "conductivity_at_300_K_with_part_of_the_scattering_W_per_m_K": {"the change of mass alone": 151, "the change of the bonds alone": 84.2}, "other_conductivities_W_per_m_K": {"across c, at 300 K": {"pure": 220, "with_defects": 77.0}, "along c, at 300 K": {"pure": 223, "with_defects": 80.2}, "at 200 K": {"pure": 367, "with_defects": 97.4}, "at 400 K": {"pure": 157, "with_defects": 65.9}, "at 600 K": {"pure": 97.0, "with_defects": 50.0}, "with boundaries that limit free paths to 20 nm, at 300 K": {"pure": 20.6, "with_defects": 15.7}, "with boundaries that limit free paths to 100 nm, at 300 K": {"pure": 58.6, "with_defects": 32.7}, "with boundaries that limit free paths to 1000 nm, at 300 K": {"pure": 138, "with_defects": 52.1}}, "below_which_half_of_the_heat_is_carried_by_relaxation_times_at_300_K": {"frequency_THz": {"pure": 3.4}, "free_path_nm": {"pure": 350}}, "mean_scattering_rates_of_phonons_at_300_K_per_ns": {"1 THz": {"by_the_defects": 1.0, "by_their_mass_alone": 0.029, "by_their_bonds_alone": 0.87, "in_the_pure_crystal": 1.3}, "1.5 THz": {"by_the_defects": 9.8, "by_their_mass_alone": 0.17, "by_their_bonds_alone": 6.4, "in_the_pure_crystal": 2.4}, "2 THz": {"by_the_defects": 110, "by_their_mass_alone": 0.64, "by_their_bonds_alone": 39, "in_the_pure_crystal": 4.1}, "3 THz": {"by_the_defects": 150, "by_their_mass_alone": 6.7, "by_their_bonds_alone": 170, "in_the_pure_crystal": 13}, "4 THz": {"by_the_defects": 55, "by_their_mass_alone": 45, "by_their_bonds_alone": 68, "in_the_pure_crystal": 33}, "6 THz": {"by_the_defects": 42, "by_their_mass_alone": 20, "by_their_bonds_alone": 36, "in_the_pure_crystal": 29}}}, "lowest_resonance": {"frequency_THz": 2.3}, "the_guest's_neighbours": [{"to": "3 N", "distance_Å": 2.08, "stretching_constant_eV_per_Å2": 11.0}, {"to": "1 N", "distance_Å": 2.12, "stretching_constant_eV_per_Å2": 7.9}], "Ga's_neighbours_in_the_pure_crystal": [{"to": "4 N", "distance_Å": 1.95, "stretching_constant_eV_per_Å2": 7.9}], "principal_stiffnesses_against_moving_that_atom_alone_eV_per_Å2": {"Sb": [20.8, 21.5, 21.5], "Ga in the pure crystal": [17.7, 18.4, 18.4]}}}, "agreement": "At 300 K, 1e20 of these defects per cm³ lower the mean conductivity by 72% in r²SCAN and 65% in PBEsol. So the methods roughly agree on the added resistivity, whose largest value is 1.31 times the smallest. Beside that of the Ga that it replaces, the guest's mean stiffness is 13% higher in r²SCAN and 17% higher in PBEsol. In r²SCAN and PBEsol the change of the bonds alone scatters more than that of mass. The lowest resonance is at 1.5 THz in r²SCAN and 2.3 THz in PBEsol.", "structure": {"host": {"cell_in_Å": {"r²SCAN": {"a": 3.189, "c": 5.193}, "HSE06": {"a": 3.184, "c": 5.18}, "PBEsol": {"a": 3.181, "c": 5.182}}, "sites_in_r²SCAN": [["Ga", "2b", 0.3333, 0.6667, 0.0], ["N", "2b", 0.3333, 0.6667, 0.3768]], "starting_structure": "a calculated one from the Materials Project"}, "the_guest's_place_in_r²SCAN_as_fractions_of_the_cell": [0.334, 0.667, 0.003], "nearby_atoms_in_r²SCAN_in_Å_from_the_guest_with_x_along_a_and_y_in_the_plane_of_a_and_b": [["Sb", 0.0, 0.0, 0.0], ["N", 1.7, -0.98, -0.72], ["N", 0.0, 1.96, -0.72], ["N", -1.7, -0.98, -0.72], ["N", 0.0, 0.0, 2.12], ["N", 0.0, 0.0, -3.24], ["Ga", 1.64, -0.95, 2.65], ["Ga", -1.63, 2.81, -0.01], ["Ga", 0.0, 1.89, 2.65], ["Ga", 1.62, -2.82, -0.01], ["Ga", 3.25, 0.01, -0.01], ["Ga", 1.63, 2.81, -0.01], ["Ga", -3.25, 0.01, -0.01], ["Ga", -1.64, -0.95, 2.65], ["Ga", -1.62, -2.82, -0.01], ["Ga", 1.62, -0.94, -2.69], ["Ga", 0.0, 1.87, -2.69], ["Ga", -1.62, -0.94, -2.69]]}, "notes": {"on all the methods": ["These values are for this defect alone, spread at random, with no clusters or precipitates. The higher concentrations may be far more than the crystal can dissolve.", "A charged defect comes with free carriers or with other defects that balance its charge, and their own scattering is left out, as is any heat that carriers conduct. For a shallow dopant, the free carriers can scatter more than the dopant does.", "The charge's pull on the ions is included only within the supercell. In 16 tests in r²SCAN, carrying it on to 11 Å by Coulomb's law typically raised the added resistivity by about 10% (from −4 to +21%), so it's probably a little low here, unless other charges screen that pull. The rates at the lowest frequencies typically rose by half, and at most nearly threefold, while some others fell. In 56 more tests it moved the lowest resonance by over 10% in about a tenth, and at most by a factor of two.", "Scattering by the defect's spin, or by its hopping between equivalent distortions, is left out.", "Spin–orbit coupling is left out.", "In r²SCAN, the added resistivity at 1e20 per cm³ changes by 1.1% without the finest mesh of wavevectors, by relaxation times, and by 3% if the second neighbours' own force constants come from the strain alone.", "The pure crystal's own force constants and scattering rates were calculated once beforehand, in 599 core-hours, which the runs below leave out.", "VASP prints its BRMIX warning once in a charged cell's first, rough run, since that starts from neutral atoms' density. That one is harmless."], "on r²SCAN": ["Left free, it lost some of the symmetry of r²SCAN's structure in the small supercell, but gained under 1 meV by that. The single k-point lacks that symmetry too and is the likely cause, so it was relaxed again with the symmetry held, and that is the structure used."]}, "run_times": ["r²SCAN relaxation in VASP, 7 runs (72 to 192 atoms): 508 to 6,684 s each on 32 vCPUs (AMD EPYC, Intel Xeon).", "r²SCAN relaxation in VASP, 3 runs (72 atoms): 320 to 369 s each on 16 vCPUs (AMD EPYC, Intel Xeon).", "r²SCAN force constants in VASP, 7 runs (72 atoms): 776 to 1,494 s each on 16 vCPUs (AMD EPYC, Intel Xeon).", "the change in the force constants, and the supercell's stability, 6 runs: 1 to 2 s each on 4 vCPUs (AMD EPYC, Intel Xeon).", "r²SCAN force constants in VASP, 4 runs (192 atoms): 3,911 to 6,992 s each on 32 vCPUs (AMD EPYC, Intel Xeon).", "the T-matrix, and the Boltzmann equation in phono3py, 3 runs: 191 to 288 s each on 16 vCPUs (AMD EPYC, Intel Xeon).", "the scattering's phase shifts, for any resonances, 3 runs: 65 to 93 s each on 16 vCPUs (AMD EPYC, Intel Xeon).", "HSE06 relaxation in VASP, 13 runs (72 atoms): 908 to 2,641 s each on 32 vCPUs (AMD EPYC, Intel Xeon).", "HSE06 single point, with the orbitals' phases, in VASP, 2 runs (72 atoms): 720 to 742 s each on 32 vCPUs (AMD EPYC).", "HSE06 force constants in VASP, 14 runs (72 atoms): 2,091 to 4,478 s each on 32 vCPUs (AMD EPYC, Intel Xeon).", "PBEsol relaxation in VASP (72 atoms): 837 s on 16 vCPUs (Intel Xeon).", "PBEsol force constants in VASP (72 atoms): 2,233 s on 16 vCPUs (Intel Xeon)."]}